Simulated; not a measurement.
{"formula": "FeGe", "space_group": "I4/mmm", "property": "relaxed structure and formation energy", "method": {"name": "r²SCAN", "program": "dft", "known_error": "On magnetic metals in our tests, it missed measured formation enthalpies by 0.08 eV per atom and volumes by 2% on average. Its competing phases and elements may have used any of our builds. Put on one zero, their energies agreed within 0.13 meV per atom in nine of ten, but about one magnetic run in fifty ended in another state."}, "notes": ["A learned potential took the relaxation's first steps, and DFT finished it. No distortion of lower symmetry was looked for, except any that an order of spins or orbitals brings, so the crystal may be unstable against one.", "The hull is built from a list of measured and predicted phases of these elements, in the same method. Most of those were relaxed by a learned potential and then loosely by DFT, which in a few left the potential's cell as it was.", "In our tests the cohesive energies of 22 transition metals missed by 0.4 eV per atom on average, and a compound carries its elements' errors in proportion.", "The states at the Fermi level are averaged over about 0.1 eV.", "The formation energy is relative to ferromagnetic bcc Fe and diamond Ge.", "r²SCAN puts the magnetic metals Cr, Fe and Co too low in energy beside many of their compounds, so one that has been made can seem unstable, most of all where that element is among its competing phases. In our tests, the formation energies of CoSb, Co₂P, Zr₂Co, HfCo₂, FeGe, FeSi and Cr₃Si lay about 0.1 to 0.2 eV per atom above measured ones, but those of Pt's alloys with Cr or Fe (CrPt₃, FePt, FePt₃ and Fe₃Pt) lay about as far below.", "r²SCAN can give a metal moments that are too large, or that the real one lacks, and can choose the wrong order."], "caution": "Some of these results are doubtful; see the notes after them.", "structure": {"cell": {"a": 2.994, "c": 12.989}, "sites": [["Fe", "4e", 0, 0, 0.1976], ["Ge", "4e", 0, 0, 0.4037]], "relaxed_in": "r²SCAN", "before_relaxation": {"source": "a calculated one from the Alexandria database", "space_group": "I4/mmm", "cell": {"a": 2.976, "c": 13.146}, "sites": [["Fe", "4e", 0, 0, 0.1979], ["Ge", "4e", 0, 0, 0.4036]]}}, "values": {"formation_energy_eV_per_atom": 0.051, "energy_above_hull_meV_per_atom": 102, "cohesive_energy_eV_per_atom": 4.22, "band_gap_eV": 0.0, "states_at_fermi_level_per_eV_per_atom": 0.48, "unenhanced_sommerfeld_coefficient_mJ_per_K2_per_mol_of_atoms": 1.12, "density_g_per_cm3": 7.33, "volume_Å3_per_atom": 14.55, "magnetic_order": "ferromagnetic", "kind_of_order_is_decided_in_this_method": false, "net_moment_μB_per_formula_unit": 2.4, "dimensions_of_bonding": 3, "is_polar": false, "nearest_neighbours_Å": {"Fe–Ge": 2.49}, "neighbours": {"Fe": "5 Ge (4 at 2.49 and 1 at 2.68 Å) and 4 Fe at 2.52 Å", "Ge": "5 Fe (4 at 2.49 and 1 at 2.68 Å) and 1 Ge at 2.50 Å"}, "lowest_mixture_of_other_formulas": [{"formula": "Fe3Ge", "space_group": "Pm-3m", "share_of_atoms": 0.667, "formation_energy_eV_per_atom": -0.075, "structure_is_from": "the Materials Project"}, {"formula": "Ge", "share_of_atoms": 0.333}], "energy_above_that_mixture_meV_per_atom": 102}, "measured": ["Measured on FeGe (P213): Sommerfeld coefficient 5.3 mJ/(K² mol of atoms) (at low temperatures, from the heat capacity, on single crystals).", "Measured on FeGe (hexagonal kagome (CoSn type), P6/mmm): band gap 0 eV (metallic, no gap).", "Measured on FeGe (P213): net moment 0.5 μB/atom (on a bulk sample).", "Measured on FeGe (B20, P213): saturation moment per atom 0.5 μB (bulk, field-saturated helimagnet).", "Measured on FeGe (P213): volume 12.89 Å³/atom (diffraction)."], "notes_on_the_results": {"notes": ["Another structure of this formula, one from the Materials Project in space group P6/mmm, lies 43 meV per atom below the crystal. That structure has a formation energy of 0.009 eV per atom and 14.7 Å³ per atom, and is listed with 6 atoms in its primitive cell. On its own mesh of k-points, that structure's gap is zero in r²SCAN. The Materials Project or the COD lists a sample in that space group.", "Another structure of this formula, a measured one (COD 1524803) in space group P2_13, lies 62 meV per atom above the crystal.", "The magnetic order is undecided, since the lowest states are too close to rank with confidence."]}, "run_times": {"relaxation_and_ground_state": ["The learned potential PET-OMat, first guess at the structure, which DFT may not use (4 atoms): 6 s on 4 vCPUs (AMD EPYC).", "r²SCAN single point, 9 runs: from 6 s (4 atoms, 144 k-points, spin-polarised) to 25 s (4 atoms, 800 k-points, spin-polarised, light settings) on 4 vCPUs (Intel Xeon), summing to 2.4 min.", "r²SCAN single point, 4 runs (spin-polarised): from 6 s (8 atoms, 400 k-points, light settings) to 23 s (8 atoms, 1,944 k-points) on 16 vCPUs (Intel Xeon), summing to 50 s.", "r²SCAN relaxation (4 atoms, 675 k-points, spin-polarised, 7 steps): 16 s on 4 vCPUs (Intel Xeon).", "r²SCAN relaxation, 4 runs (spin-polarised): from 7 s (8 atoms, 324 k-points, 5 steps) to 21 s (4 atoms, 3,888 k-points, 7 steps) on 16 vCPUs, summing to 60 s.", "r²SCAN single point (8 atoms, 392 k-points, spin-polarised, light settings): 50 s on 4 vCPUs (Intel Xeon).", "r²SCAN single point with band energies (4 atoms, 3,888 k-points, bands at 312 k-points, spin-polarised): 17 s on 16 vCPUs (AMD EPYC).", "Together these used 48 vCPU-minutes."]}}